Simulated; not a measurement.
{"formula": "CaMoO4", "space_group": "I4_1/a", "property": "the electronic and static permittivities, Born charges and optical vibrations at Γ", "method": {"name": "the dielectric response, starting from the crystal as relaxed in revPBE+D3", "program": "our DFT code", "run_in": "revPBE+D3", "as_run": ["Our DFT code calculated the response to a field and the vibrations at Γ by perturbation theory in revPBE+D3, for the relaxed crystal."], "by_quantity": ["birefringence: revPBE+D3, of the electrons alone, at long wavelengths; in size", "refractive index: revPBE+D3, of the electrons alone, at long wavelengths"], "in_general": "Perturbation theory gives the electronic permittivity and, except in most magnets, the Born charges. Where it can't take the ground state's functional, another stands in. Harmonic vibrations give the ions' part. Against measurements, r²SCAN's electronic permittivity was typically 5% off (HSE06's 2%), at worst 31% high or 66% low, and the top frequency 3%. Across 120 crystals, r²SCAN's static permittivity was typically 4% off below 20, and 21% above. Our DFT code gives the electrons' response and force constants. A repeat uses VASP. Our own scripts take slopes where runs give only forces or Berry phases, impose symmetry and sum rules, find the modes, and apply Gonze and Lee's formulas."}, "notes": ["Our DFT code calculated the response to a field and the vibrations at Γ by perturbation theory in revPBE+D3, for the relaxed crystal."], "structure": {"origin_choice": 2, "cell": {"a": 5.243, "c": 11.495}, "sites": [["Ca", "4a", 0, 0.25, 0.125], ["Mo", "4b", 0, 0.25, 0.625], ["O", "16f", 0.1485, 0.0055, 0.7092]], "relaxed_in": "revPBE+D3", "starting_structure": "a measured one from the Crystallography Open Database"}, "values": {"electronic_permittivity": 3.91, "static_permittivity": 11.7, "refractive_index": 1.977, "birefringence": 0.004, "lowest_optical_vibration_at_Γ_in_cm⁻¹": 113, "highest_vibration_at_Γ_without_the_longitudinal_shift_in_cm⁻¹": 871, "highest_vibration_at_Γ_with_the_longitudinal_shift_in_cm⁻¹": 892}, "notes_on_the_results": {"notes": ["Electronic permittivity ε∞, with the ions held: 3.90 in the plane of a and b and 3.92 along c, with a mean of 3.91. Well below the gap and above the vibrations, the mean gives a refractive index of 1.977, and the birefringence is 0.004, with the higher index for a field along c.", "Born charges in e, as means over directions: Ca +2.94, Mo +4.37, O −1.83 (principal values −3.28, −1.19 and −1.02).", "Static permittivity, with the ions free and the cell held: 12.6 in the plane of a and b and 10.1 along c, with a mean of 11.7. Of the 7.84 that the ions add to the mean, 3.37 comes from the vibration at 193 cm⁻¹ (kinetic energy 75% Ca, 15% Mo and 10% O), 1.15 from that at 145 cm⁻¹ (95% O) and 1.00 from that at 243 cm⁻¹ (83% O). The polar vibrations' mean frequency, weighted by what each adds and taken over inverse squares, is 203 cm⁻¹.", "Optical vibrations at Γ, without the longitudinal shift, run from 113 to 871 cm⁻¹, and number 33. The lowest one's kinetic energy is 73% Mo and 23% O, and the highest one's 100% O. With the field that a long polar wave brings, the highest frequency in any direction is 892 cm⁻¹, and that vibration's kinetic energy is 79% O and 21% Mo."]}, "run_times": {"this_calculation": ["Our DFT code, revPBE+D3 DFPT Γ-point phonons, permittivity and Born charges with their ground state (12 atoms, 75 k-points): 2.6 min on 16 vCPUs (Intel Xeon)."]}}